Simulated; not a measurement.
{"formula": "Bi2ScInO6", "space_group": "R3", "property": "piezoelectric response", "method": {"name": "r²SCAN, from the Berry phases and stresses of strained cells, the Born charges and the vibrations at Γ, at 0 K", "program": "dft", "known_error": "In our tests of r²SCAN on three crystals like wurtzite, d₃₃ was 2 to 20% from the measured one, and a soft crystal's coefficients, or those whose electrons' and atoms' parts largely cancel, can be much further off."}, "notes": ["The coefficients are the independent ones of one domain, in Voigt's notation, with x along a and y in the plane of a and b. e is for a held strain, and d for a free crystal. Both change sign in the inverted crystal.", "The values leave out spin–orbit coupling.", "The remaining notes are on the crystal's structure and ground state.", "With spin–orbit coupling a gap in r²SCAN is usually too narrow, so it needn't be nearer the real one than the gap without."], "structure": {"cell": {"a": 5.806, "c": 14.532}, "sites": [["Bi", "3a", 0, 0, 0], ["Bi", "3a", 0, 0, 0.4999], ["Sc", "3a", 0, 0, 0.2148], ["In", "3a", 0, 0, 0.7156], ["O", "9b", 0.0962, 0.3575, 0.2755], ["O", "9b", 0.0968, 0.7286, 0.777]], "relaxed_in": "r²SCAN", "starting_structure": "a calculated one from the Alexandria database"}, "values": {"largest_longitudinal_e_C_per_m2": 4.61, "largest_longitudinal_d_pC_per_N": 89.0, "largest_shear_d_pC_per_N": 167, "size_of_hydrostatic_d_pC_per_N": 33.4, "largest_longitudinal_g_mV_m_per_N": 125, "largest_thickness_coupling_k2_percent": 39.6, "largest_shear_thickness_coupling_k2_percent": 53.1, "largest_clamped_film_e31f_C_per_m2": 5.26, "largest_harvesting_figure_GPa": 47.6, "e_C_per_m2": {"e11": -0.11, "e14": -0.33, "e15": 2.52, "e22": 1.86, "e31": 3.06, "e33": 2.48}, "d_pC_per_N": {"d11": -2.9, "d14": -16.3, "d15": 127, "d22": 54.2, "d31": 9.1, "d33": 15.2}, "elastic_constants_GPa": {"C11": 176, "C12": 98.2, "C13": 37.0, "C33": 119, "C44": 35.4, "C14": 18.1, "C15": 3.3}}, "ground_state": {"method": "r²SCAN", "program": "dft", "energy_above_hull_meV_per_atom": 31, "magnetic_order": "none"}, "notes_on_the_results": {"notes": ["The longitudinal e is largest in size along (x, y, z) = (0.00, 0.82, 0.57), at +4.61 C/m². Of that, −0.11 comes from the electrons with the atoms held, and +4.72 from the atoms' shifts.", "A plate's most nearly longitudinal thickness vibration has a coupling k² of up to 39.6%, with the plate's normal along (x, y, z) = (0.00, 0.70, 0.71). Along it, the static permittivity with the cell held is 31.6, and the stiffness against stretching is 110 GPa. A shear thickness vibration's k² is up to 53.1%, with the normal along (x, y, z) = (0.53, 0.85, 0.00). Its motion is along (x, y, z) = (0.72, −0.47, −0.52), with an e of 2.90 C/m² in size and a stiffness at zero field of 21.7 GPa. The static permittivity along that normal is 38.8.", "In a film that its substrate holds in the plane, the transverse coefficient e₃₁,f, which is the charge on its faces for a stretch in the plane, is up to 5.26 C/m² in size, with the film's normal along (x, y, z) = (0.05, 1.00, 0.00). With that normal, e₃₁,f is −5.26 C/m² for a stretch along (x, y, z) = (0.99, −0.05, −0.09), against −0.67 for one across that. Of the −5.26, −0.06 comes from the electrons with the atoms held, and −5.20 from the atoms' shifts. The harvesting figure e₃₁,f²/ε is up to 47.6 GPa, with the normal along (x, y, z) = (0.89, 0.46, 0.05), where the film's relative permittivity is 65.7.", "In size, the largest longitudinal d is 89.0 pC/N, along (x, y, z) = (0.00, 0.90, 0.44). The largest voltage coefficient g of a plate with electrodes on its faces, which is d over the free crystal's permittivity, both along its normal, is 125 mV m/N, along (x, y, z) = (0.00, 0.77, 0.63). The largest shear coefficient of any cut is 167 pC/N in size, with the field along a, and the shear in a plane that contains the field. The hydrostatic coefficient, which is the polarisation that an equal pressure on all sides gives, is 33.4 pC/N in size. For a field along the polar axis, in whichever sense gives the larger result, the least of the three principal strain coefficients is 9.1 pC/N, so the crystal swells in every direction.", "The remaining notes are on the crystal's structure and ground state.", "Without spin–orbit coupling, a wide gap in r²SCAN of an oxide of Bi is typically within about 10% of the measured edge of absorption."]}, "run_times": {"this_property": ["r²SCAN DFPT Γ-point phonons, permittivity and Born charges with their ground state (10 atoms, 4×4×4 k-mesh, further k-points of its own for the field's response): 53 s on 16 vCPUs (Intel Xeon).", "r²SCAN single point with Berry-phase polarisation, 5 runs (10 atoms, 5×5×5 k-mesh): 10 to 19 s each on 4 vCPUs (AMD EPYC), summing to 83 s.", "Together these used 20 vCPU-minutes."]}}